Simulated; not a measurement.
{"formula": "YOF", "space_group": "R-3m", "property": "point defect", "of": {"defect": "interstitial O"}, "method": {"name": "HSE06 supercell at one k-point, with the atoms relaxed from where r²SCAN left them after a search in PBEsol, and corrected for its size, with r²SCAN's changes of energy in a larger supercell of 132 atoms", "program": "VASP 6.6.1, with our DFT code for the band gap and the permittivities, and pydefect 0.10.1 for the correction", "known_error": "This sort of defect wasn't checked systematically, but donors' levels deeper than 0.1 eV were 0.3 eV from measured ones on average, and anion vacancies' 0.5 eV; those tests had no larger supercell and no relaxation in the hybrid."}, "notes": ["Charges from +2 to −2 were calculated, in a supercell of 66 atoms whose images lie 10.0 Å apart. There, at one mean-value k-point, away from Γ, VASP relaxed 24 defect structures with PBEsol, and then, with r²SCAN, the best at each charge that the defect held. A relaxation stops, often at its first step in the second functional, once it is predicted to gain under 4 meV more in the first or 8 meV in the second, and that gain is counted. One that runs out of steps may have up to 50 meV left. The size correction (after Kumagai and Oba) uses a static permittivity of 11.7 to 12.5 by axis.", "Each charge's spin was chosen in PBEsol, at a k-point that splits degenerate levels, so a higher one may be the true one. Only its likeliest places were calculated, so a lower one may have been missed. Only the nearest neighbours are listed, so longer bonds may be left out.", "The remaining notes are on the crystal's structure and ground state.", "The gap in r²SCAN is typically 20 to 30% too narrow, by our tests."], "caution": "Some of these results are doubtful; see the notes after them.", "structure": {"cell": {"a": 3.797, "c": 18.905}, "sites": [["Y", "6c", 0, 0, 0.2415], ["O", "6c", 0, 0, 0.1213], ["F", "6c", 0, 0, 0.3696]], "relaxed_in": "r²SCAN", "starting_structure": "a measured one from the Crystallography Open Database"}, "values": {"host_band_gap_eV": 6.64, "stable_charges": [2, 0, -2], "transition_levels": [{"charges": "+2/0", "above_valence_band_eV": 1.23, "below_conduction_band_eV": 5.42}, {"charges": "0/-2", "above_valence_band_eV": 2.68, "below_conduction_band_eV": 3.96}]}, "ground_state": {"method": "r²SCAN", "program": "our DFT code", "energy_above_hull_meV_per_atom": 0, "magnetic_order": "none"}, "notes_on_the_results": {"notes": ["VASP then relaxed the perfect cell and five of the defect's structures in HSE06, on the same lattice. The perfect cell's atoms moved by up to 0.01 Å, which gained 0.02 eV, and the defect's structures were given the same moves beforehand. The valence-band top is the perfect cell's highest level, moved by r²SCAN's step from its k-point to the true top, and the gap of 6.6 eV is HSE06's by our DFT code.", "With r²SCAN, VASP also relaxed the states that are stable or nearly so in a larger supercell, of 132 atoms whose images lie 12.8 Å apart, and corrected them likewise. That changed their energies by −0.02 eV at +2, 0.00 eV at +1, +0.01 eV at 0, 0.00 eV at −1 and −0.01 eV at −2. HSE06 wasn't run in that cell, and its energies at those charges are given the same changes.", "As the Fermi level rises through the gap, the defect's charge goes from +2 to 0, then −2. (+2/0) lies 1.23 eV above the valence-band top and 5.42 eV below the conduction-band bottom. It takes more than one electron at once (negative U), and there the charge +1 lies 0.10 eV higher. (0/−2) lies 2.68 eV above the valence-band top and 3.96 eV below the conduction-band bottom. It takes more than one electron at once (negative U), and there the charge −1 lies 0.12 eV higher.", "Counting from the valence-band top, the study from r²SCAN's energies, in the same gap, has (+2/+1) at 1.03 eV; (+1/0) at 1.17 eV; (0/−1) at 2.55 eV; (−1/−2) at 2.66 eV.", "At a charge of −2, it has 6 Y at 2.43 Å, 6 O at 2.53 Å and 2 F at 2.58 Å. At a charge of 0, it has 1 O at 1.46 Å. At a charge of +2, it has 2 O at 1.45 Å.", "The defect's own relaxation in HSE06 gained 0.03 eV at +2, 0.02 eV at +1, 0.00 eV at 0, 0.01 eV at −1 and 0.00 eV at −2.", "The following capture's numbers are only for information, and aren't settled, since one of its two states isn't counted as stable. At a charge of 0 the defect can capture an electron from the conduction-band bottom, which frees 3.84 eV. Its luminescence isn't settled, since with the atoms held the charge of −1 didn't stay on the defect, so these numbers are only for information. The atoms then rearrange, by 20.1 amu^½ Å in mass-weighted distance, and give 4.17 eV to phonons, which is more than that, so it gives off no light. Of that relaxation, 0.26 eV is the correction for the cell's size, mostly for the ions' polarisation beyond it. The motion and its forces are only those within the cell. An atom moves by 1.5 Å or more, so that distance is too long if a like site lies nearer. By the forces that set off that motion, the phonons' mean energy is 6 meV, and so the Huang–Rhys factor is 658. The two states' parabolas cross 0.01 eV up, which is the classical barrier to capture without light. Any error in HSE06's gap passes into these energies. This capture is at the level (0/−1), 2.80 eV above the valence-band top and 3.84 eV below the conduction-band bottom. That isn't among the levels above, since the state at a charge of −1 misses being stable by 0.12 eV where it comes nearest. In that state, with one unpaired electron and 64% of the atoms' spin on one O, it has 6 O at 2.37 to 2.51 Å, 6 Y at 2.51 to 2.54 Å and 2 F at 2.58 Å.", "In the study in r²SCAN, the last hole at a charge of +2 is bound hardly more deeply, if at all, than one that traps itself in the perfect crystal, which gains 0.97 eV with its self-interaction avoided. So it may belong or pass to the host, and that charge may not be stable. HSE06 often makes so wide a gap too narrow, by a few tenths of an eV or, in the widest, by over 2 eV, so levels may lie further from one edge or both than is given, and one just inside the true gap may be missed."]}, "run_times": {"this_property": ["Our DFT code, r²SCAN single point (6 atoms, 108 k-points): 3 s on 4 vCPUs (AMD EPYC).", "Our DFT code, HSE06 single point with band energies (6 atoms, 64 k-points, bands at 4 k-points): 24 s on 16 vCPUs (Intel Xeon).", "Our DFT code, r²SCAN single point with band energies (6 atoms, 256 k-points, bands at 4 k-points): 3 s on 4 vCPUs (AMD EPYC).", "Our DFT code, r²SCAN DFPT Γ-point phonons, permittivity and Born charges with their ground state (6 atoms, 108 k-points, 108-point k-mesh for the density and further k-points of its own for the field's response): 9 s on 4 vCPUs (AMD EPYC).", "pydefect, finite-size charge corrections, 30 runs: 1 to 3 s each on 4 vCPUs, summing to 62 s.", "Its runs, timed or not, include those on the perfect crystal, and the semilocal search for the defect's structures."]}}